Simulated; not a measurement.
{"formula": "CoMnSc2O6", "space_group": "P2_1/c", "property": "magnetic ordering temperature, exchange couplings and magnons", "method": {"name": "r²SCAN+U (U = 2.3 eV on Co and 1.7 eV on Mn) fit to collinear orders' energies, with a classical Monte Carlo", "program": "The DFT code and UppASD 6.0.2", "known_error": "On oxides and fluorides with a U it was mostly too low, and came within a quarter of the measured ordering temperature for 7 of 9 in our first test but only 1 of 11 in a second, where it gave 0.1 to 2 times the measured one, and it was far too high for a ferromagnetic iodide."}, "notes": ["These values belong to the calculated collinear order, which may well not be the real one, and another order would have others.", "The couplings are from the energies of collinear orders, with the relaxed crystal held. 24 runs were made, in cells of up to 40 atoms. The k-meshes have 32 to 60 points.", "The model leaves out anisotropy, which can hold a collinear order against a small gain.", "The Curie–Weiss temperature is much rougher than an ordering temperature, and can have the wrong sign where couplings compete.", "A coupling's neighbours are the number of such pairs that an atom of its first site has, on average.", "With the same couplings, quantum spins S would have mean-field and Curie–Weiss temperatures (S + 1)/S times as large as these classical ones.", "With a U the couplings and magnons may still be too strong. Classical spins order too low, which can hide that in the temperature.", "The remaining notes are on the crystal's structure and ground state.", "In our tests on oxides, the gap in r²SCAN with a U missed measured ones by 0.5 eV on average, and was about as often too wide as too narrow.", "r²SCAN+U can choose the wrong magnetic order, or give one to a crystal that really has none."], "caution": "Some of these results are doubtful; see the notes after them.", "values": {"curie_temperature_K": null, "mean_field_temperature_K": null, "curie_weiss_temperature_K": 58, "model_keeps_the_order": false, "magnon_bandwidth_meV": null, "mean_spins_with_what_they_induce_μB": {"Co": 3.0, "Mn": 3.0}, "chief_couplings": [{"pair": "Co–Mn", "distance_Å": 3.66, "neighbours": 2, "J_meV": 5.08}, {"pair": "Co–Mn", "distance_Å": 3.66, "neighbours": 2, "J_meV": 3.36}, {"pair": "Co–Mn", "distance_Å": 3.74, "neighbours": 2, "J_meV": 1.09}, {"pair": "Co–Mn", "distance_Å": 6.53, "neighbours": 2, "J_meV": -0.09}, {"pair": "Co–Co", "distance_Å": 5.01, "neighbours": 2, "J_meV": -0.33}, {"pair": "Co–Co", "distance_Å": 5.21, "neighbours": 4, "J_meV": 0.1}, {"pair": "Co–Co", "distance_Å": 5.26, "neighbours": 4, "J_meV": 0.05}, {"pair": "Co–Co", "distance_Å": 5.35, "neighbours": 2, "J_meV": 0.37}, {"pair": "Co–Co", "distance_Å": 7.33, "neighbours": 2, "J_meV": -1.89}, {"pair": "Mn–Mn", "distance_Å": 5.01, "neighbours": 2, "J_meV": -2.38}, {"pair": "Mn–Mn", "distance_Å": 5.21, "neighbours": 4, "J_meV": -0.07}, {"pair": "Mn–Mn", "distance_Å": 5.26, "neighbours": 4, "J_meV": 0.24}, {"pair": "Mn–Mn", "distance_Å": 5.35, "neighbours": 2, "J_meV": -3.3}, {"pair": "Mn–Mn", "distance_Å": 7.33, "neighbours": 2, "J_meV": 2.93}]}, "structure": {"cell": {"a": 5.009, "b": 5.35, "c": 8.937, "beta": 123.25}, "sites": [["Co", "2a", 0, 0, 0], ["Mn", "2d", 0.5, 0, 0.5], ["Sc", "4e", 0.2153, 0.0736, 0.7444], ["O", "4e", 0.1329, 0.1839, 0.436], ["O", "4e", 0.2432, 0.7052, 0.419], ["O", "4e", 0.4074, 0.0647, 0.2647]], "relaxed_in": "r²SCAN+U (U = 2.3 eV on Co and 1.7 eV on Mn)", "starting_structure": "a guess, made by putting other elements into a known structure and scaling its cell"}, "ground_state": {"method": "r²SCAN+U", "program": "dft", "energy_above_hull_meV_per_atom": 33, "magnetic_order": "ferromagnetic"}, "notes_on_the_results": {"notes": ["They are fitted to E = −Σ J e·e over pairs of unit vectors, so a positive J favours parallel spins. There are 16 couplings, out to 7.5 Å, which take in those of longer bonds. Of the couplings, 2 are too small to tell from none, and taken as none. The fit has no separate term for 5 bonds within that reach, the shortest at 6.29 Å, so their couplings are either missing or taken in by others. The fit misses the energies by 0.05 meV per spin, where those energies span 19 meV per spin.", "All of one atom's couplings add up to: Co +15.8, Mn +14.1 meV.", "Cooled in UppASD, the model ends in a spiral or canted state, 0.19 meV per spin below this order. That gain is 2.5% of the cooled state's energy. In that state the Co–Mn pairs at 3.66 Å that are parallel in this order have a mean cosine of +0.80, and the Mn–Mn pairs at 5.35 Å that are parallel in this order have a mean cosine of +0.30.", "In a classical Monte Carlo (UppASD) the cooled state orders at 27 K, against 70 K in mean field. Since that state isn't the collinear order that was calculated, neither of its temperatures is given as a value."]}, "run_times": {"this_property": ["r²SCAN+U single point, 22 runs (spin-polarised): from 14 s (20 atoms, 60 k-points) to 3.1 min (40 atoms, 32 k-points) on 16 vCPUs (AMD EPYC), summing to 15 min.", "r²SCAN+U single point, 2 runs (20 atoms, 60 k-points, spin-polarised): 26 to 35 s each on 4 vCPUs (AMD EPYC).", "UppASD, classical Heisenberg Monte Carlo temperature scan with the model's ground state (4 spins and 44 couplings per cell, supercells of some thousands of spins): 25 s on 16 vCPUs (Intel Xeon).", "Together these used 4.1 vCPU-hours."]}}